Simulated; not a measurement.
{"formula": "CsCaH3", "space_group": "Pm-3m", "property": "electronic permittivity and Born charges", "method": {"name": "HSE06 perturbation theory, with the ions held, on the structure from r²SCAN", "program": "dft", "known_error": "In our tests of HSE06 on 19 crystals without moments, the electronic permittivity was typically 2% from the measured one, and at worst 35% too low."}, "notes": ["The indices and the reflectance, at normal incidence, hold well below the gap and above the vibrations, and the polarisability is by Clausius and Mossotti's relation.", "Tensors have x along a and y in the plane of a and b, and a Born tensor is that of the atom at its site's listed position, with a row for each direction of the field.", "The structure's stability wasn't tested in HSE06.", "The remaining notes are on the crystal's structure and ground state.", "The gap in r²SCAN is typically 20 to 30% too narrow, by our tests."], "caution": "The crystal's structure or ground state is in some doubt; see the notes after the results.", "values": {"electronic_permittivity": 3.2, "refractive_index": 1.79, "principal_refractive_indices": [1.788, 1.788, 1.788], "birefringence": 0.0, "reflectance_below_the_gap": 0.08, "electronic_polarisability_Å3_per_formula_unit": 9.84, "electronic_permittivity_tensor": [[3.2, 0, 0], [0, 3.2, 0], [0, 0, 3.2]], "born_charges_e": [{"site": "Cs", "mean": 1.12}, {"site": "Ca", "mean": 1.92}, {"site": "H", "mean": -1.02, "tensor": [[-1.16, 0, 0], [0, -0.94, 0], [0, 0, -0.94]]}]}, "structure": {"cell": {"a": 4.603}, "sites": [["Cs", "1a", 0, 0, 0], ["Ca", "1b", 0.5, 0.5, 0.5], ["H", "3c", 0, 0.5, 0.5]], "relaxed_in": "r²SCAN", "starting_structure": "a calculated one from the Materials Project"}, "ground_state": {"method": "r²SCAN", "program": "dft", "energy_above_hull_meV_per_atom": 6, "magnetic_order": "none"}, "notes_on_the_results": {"notes": ["The remaining notes are on the crystal's structure and ground state.", "Learned potentials relaxed some other structures of this formula and put them higher, and DFT didn't calculate them, so one may still be lower."]}, "run_times": {"this_property": ["HSE06 single point (5 atoms, 32 k-points): 3 s on 16 vCPUs (AMD EPYC).", "HSE06 DFPT permittivity and Born charges with their ground state (5 atoms, 32 k-points, further k-points of its own for the field's response): 18 s on 16 vCPUs (AMD EPYC).", "Together these used 5.6 vCPU-minutes."]}}